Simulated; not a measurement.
{"formula": "RuIrF6", "space_group": "P312", "property": "lattice thermal conductivity", "of": {"temperature_K": 300}, "method": {"name": "the phonons' Boltzmann equation with three-phonon, four-phonon and isotope scattering but none by spins, and wave-like tunnelling between branches, on forces from r²SCAN", "program": "The DFT code, phono3py 4.13 and FourPhonon 1.3, with our own scripts for the force constants", "known_error": "In our test of r²SCAN near 300 K on 44 crystals that are bonded in three dimensions, it lay typically 13% above single crystals' measured values and 50% above polycrystals', and one in ten was off by a factor of 2. None of those was a metal or a magnet, or held hydrogen."}, "notes": ["The conductivity is a mean over directions, for the perfect lattice as it is at 0 K, whether or not that survives to this temperature.", "The force constants were fitted to the forces in 84 randomly displaced supercells, with Born charges found by perturbation theory with PBEsol+U, on the crystal as relaxed in that, with a U of 3.5 eV on Ru.", "The forces are those of the antiferromagnetic state that was calculated, at 0 K. Heat that the spins carry is left out, and so is their scattering of phonons. That scattering would lower the lattice's part, above all where the spins are disordered. In our test at 300 K, MnF₂, MnO and MnTe, and NiO and Fe₂O₃ with a U, came out at 0.7 to 1.4 times their measured conductivities, but Cr₂O₃ at 3.4 times.", "The strongest bonds set the cubic forces' share, which says little of a loosely held atom.", "The carriers' medians are weighted by the heat that each mode carries, and that of the free path needn't be the product of the other two. These medians follow whichever modes still carry the heat, so more scattering can raise them.", "Branches are counted from the lowest at each wavevector.", "The phonons' mesh has 1,331 wavevectors, and a listed mode's share of the heat is that of all its equivalent wavevectors together. The modes nearest Γ also stand for the longer waves that the mesh misses, so their shares, and those of the lowest frequencies, depend on the mesh.", "Tunnelling between branches is in the conductivity, and is left out of the shares of the heat and of the medians.", "The crystal is taken as perfectly ordered, and any mixing of its elements on one kind of site, as in a solid solution, would usually lower the conductivity, and greatly if their masses differ widely.", "The heat capacity and the diffusivity too are the vibrations' alone.", "Wavevectors q are in the reciprocal axes of the conventional cell.", "The values leave out spin–orbit coupling.", "The remaining notes are on the crystal's structure and ground state.", "With spin–orbit coupling a gap in r²SCAN is usually too narrow, so it needn't be nearer the real one than the gap without.", "The magnetic orders were compared without spin–orbit coupling, which is strong on Ru, and can change which is lowest.", "r²SCAN can choose the wrong magnetic order, or give one to a crystal that really has none."], "caution": "The crystal's structure or ground state is in some doubt; see the notes after the results.", "values": {"conductivity_W_per_m_K": 10, "conductivity_by_axis_W_per_m_K": {"a": 8.8, "b": 8.8, "c": 13}, "isotopically_pure_conductivity_W_per_m_K": 10, "conductivity_in_100_nm_grains_W_per_m_K": 6.5, "conductivity_by_axis_within_one_100_nm_grain_W_per_m_K": {"a": 5.3, "b": 5.3, "c": 8.8}, "frequency_below_which_heat_is_carried_in_100_nm_grains_cm-1": {"50%": 74, "90%": 160}, "percent_of_heat_by_the_lowest_three_branches_in_100_nm_grains": 84, "lattice_thermal_diffusivity_mm2_per_s": 3.6, "isochoric_heat_capacity_MJ_per_m3_K": 2.83, "heat_carriers": {"median_free_path_nm": 44, "median_speed_km_per_s": 2.5, "median_lifetime_ps": 16, "percent_of_heat_capacity_that_carries_half_the_heat": 1.5}, "frequency_below_which_heat_is_carried_cm-1": {"50%": 64, "90%": 120}, "percent_of_heat_by_frequency_cm-1": {"0 to 20": 7, "20 to 40": 22, "40 to 60": 18, "60 to 80": 22, "80 to 100": 15, "100 to 120": 7, "120 to 140": 2, "140 to 160": 2, "160 to 180": 3, "over 180": 4}, "percent_of_heat_by_branch": {"1": 31, "2": 30, "3": 29, "4": 2, "5": 1, "6": 2, "7 to 24": 6}, "modes_that_carry_the_most_heat": [{"branch": 3, "at": "q = (1/11, 0, 0)", "equivalent_wavevectors": 6, "frequency_cm-1": 32, "speed_km_per_s": 4.4, "lifetime_ps": 67, "percent_of_heat": 4.6}, {"branch": 3, "at": "q = (1/11, 0, 1/11)", "equivalent_wavevectors": 12, "frequency_cm-1": 49, "speed_km_per_s": 4.7, "lifetime_ps": 29, "percent_of_heat": 4.0}, {"branch": 1, "at": "q = (1/11, 0, 0)", "equivalent_wavevectors": 6, "frequency_cm-1": 16, "speed_km_per_s": 2.2, "lifetime_ps": 200, "percent_of_heat": 3.4}, {"branch": 2, "at": "q = (1/11, 0, 1/11)", "equivalent_wavevectors": 12, "frequency_cm-1": 26, "speed_km_per_s": 2.9, "lifetime_ps": 58, "percent_of_heat": 3.0}, {"branch": 1, "at": "q = (1/11, 0, 1/11)", "equivalent_wavevectors": 12, "frequency_cm-1": 18, "speed_km_per_s": 2.0, "lifetime_ps": 100, "percent_of_heat": 2.4}, {"branch": 2, "at": "q = (1/11, 0, 0)", "equivalent_wavevectors": 6, "frequency_cm-1": 22, "speed_km_per_s": 3.0, "lifetime_ps": 68, "percent_of_heat": 2.1}, {"branch": 3, "at": "q = (0, 0, 1/11)", "equivalent_wavevectors": 2, "frequency_cm-1": 30, "speed_km_per_s": 4.5, "lifetime_ps": 84, "percent_of_heat": 2.0}, {"branch": 3, "at": "q = (2/11, 0, 1/11)", "equivalent_wavevectors": 12, "frequency_cm-1": 73, "speed_km_per_s": 4.0, "lifetime_ps": 19, "percent_of_heat": 1.4}], "heat_capacity_weighted_anharmonic_linewidth_percent_of_frequency": 2.3, "cubic_forces_at_classical_thermal_displacements_percent_of_harmonic": 17, "four_phonon_percent_of_heat_carrying_phonons_scattering": 12, "tunnelling_percent_of_conductivity": 2}, "structure": {"cell": {"a": 4.882, "c": 4.582}, "sites": [["Ru", "1a", 0, 0, 0], ["Ir", "1d", "1/3", "2/3", 0.5], ["F", "6l", 0.3395, 0.0098, 0.2532]], "relaxed_in": "r²SCAN", "starting_structure": "a calculated one from the Alexandria database"}, "ground_state": {"method": "r²SCAN", "program": "dft", "energy_above_hull_meV_per_atom": 34, "magnetic_order": "antiferromagnetic"}, "notes_on_the_results": {"notes": ["The conductivity would be 14% higher without four-phonon scattering, and unchanged in the relaxation-time approximation.", "Our own correction for the longest sound waves, which phono3py's mesh samples poorly, gives 10% of the conductivity.", "The grains' walls are taken to scatter every phonon. The conductivity in grains includes 0.24 W/(m K) of tunnelling, which was calculated again with the walls' scattering added to the modes' widths. The values by axis within one grain include tunnelling.", "By the fitted force constants, the lowest optical mode at Γ is 158 cm⁻¹, with 89% of its kinetic energy on F; and the lowest mode of the waves that double the cell, at M, is 72 cm⁻¹, moving the atoms mostly perpendicular to c, with 49% of its kinetic energy on Ir, 32% on F and 19% on Ru. A mode can be low because its atoms are heavy, so these shares needn't show which atom is held most loosely.", "A separate calculation of its harmonic spectrum, by frozen waves, found no imaginary mode at its own wavevectors.", "The remaining notes are on the crystal's structure and ground state.", "Without a U, the gap in r²SCAN of a compound with moments on an open d shell can be several times too narrow."]}, "run_times": {"this_property": ["Drawing of randomly displaced supercells: 2 s on 4 vCPUs (AMD EPYC).", "r²SCAN single point, 88 runs (spin-polarised): from 11 s (48 atoms, 2×2×2 k-mesh) to 2.8 min (80 atoms, 18 k-points) on 16 vCPUs, summing to 87 min.", "PBEsol+U single point, 5 runs (16 atoms, spin-polarised): from 9 s (32 k-points, light settings) to 46 s (256 k-points) on 4 vCPUs (Intel Xeon), summing to 1.8 min.", "PBEsol+U search for the lowest filling of the orbitals, 2 runs (16 atoms, 18 k-points, spin-polarised, light settings): 8 to 53 s each on 4 vCPUs (Intel Xeon).", "PBEsol+U relaxation (16 atoms, 75 k-points, spin-polarised, 5 steps): 54 s on 4 vCPUs (Intel Xeon).", "PBEsol+U single point with band energies, 2 runs (16 atoms, 256 k-points, spin-polarised): 12 s (bands at 26 k-points) and 15 s (bands at 55 k-points) on 16 vCPUs (Intel Xeon).", "PBEsol+U single point with band energies (16 atoms, 256 k-points, bands at 7 k-points, spin-polarised): 53 s on 4 vCPUs (Intel Xeon).", "PBEsol+U DFPT permittivity and Born charges with their ground state (16 atoms, 150 k-points, further k-points of its own for the field's response, spin-polarised): 88 s on 16 vCPUs (Intel Xeon).", "phono3py and FourPhonon, phonon Boltzmann transport with three-phonon scattering and randomly sampled four-phonon processes, after a fit of force constants to given forces (8 atoms, 1,331 three-phonon q-points): 5.7 min on 16 vCPUs (AMD EPYC).", "Together these used 26 vCPU-hours."]}}